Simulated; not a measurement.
{"material": "amorphous C₅₉Si₂₃N₁₈ at 2.581 g/cm³", "family": "covalent amorphous films", "design": {"base": "C", "second": "Si", "second_percent": 23, "third": "N", "third_percent": 18, "fourth": null, "fourth_percent": 0, "packing": 84}, "nominal_atomic_percent": {"C": 59.0, "N": 18.0, "Si": 23.0}, "method": "One cell of this glass, which learned potentials quenched from the melt and DFT then relaxed. One cell's values scatter about the glass's. Springs hindered gas molecules from forming while it was hot, and where there is Si they also hinder any O from bonding to C or H. The density is an input. So fast a quench leaves far more dangling bonds than a real film has, and the composition may really crystallise or unmix. VASP then calculated the cells in r²SCAN+rVV10 at one k-point, without spin. A learned potential proposes how the ions follow a strain or a field, and directions in which it slides are pinned. That can leave one cell's modulus a fifth too high. The moduli are Voigt's averages, an upper bound. Neighbours are counted within 0.4 Å of the sum of their covalent radii but not across four-membered rings, and their means are over the atoms other than hydrogen. The mean bond length averages each kind of bond's median, and leaves out bonds to hydrogen. The formation energy is from the elements' crystals and molecules, with no correction. The electrons' responses are plain r²SCAN's. The spectrum is of independent electrons on a finer mesh, with the empty bands raised by HSE06's shift. The index is at 633 nm, from ε∞ in a finite field, with that spectrum's dispersion.", "check_against_measurements": {"summary": "Against measurements on deposited films, at their measured densities, this method's mean error, and its root-mean-square error in a change, were: Young's modulus 15% high and 31% (9 cases, and 4 with no value); index 31% high and 76% (10 cases, and 7 with no value); dielectric constant κ 4% low and 23% (13 cases, and 1 with no value). Over amorphous materials of all sorts, they were 1% high and 2% for 50 bond lengths, and 1% high and 13% for 53 coordination numbers. The index did no better than predicting no change. No formation energy or thermal conductivity was compared.", "properties": {"Young's modulus": {"bar": "missed, with an error in a change of 31%, against a bar of 22% and 143% for predicting no change", "least_change_taken_as_resolved": "37%"}, "dielectric constant κ": {"bar": "missed, with an error in a change of 23%, against a bar of 15% and 40% for predicting no change", "least_change_taken_as_resolved": "27%"}, "mean bond length": {"bar": "missed, with an error in a change of 2.7% among films, against a bar of 2% and 22% for predicting no change", "least_change_taken_as_resolved": "4%"}, "mean coordination number": {"bar": "missed, with an error in a change of 13% (15% among films), against a bar of 10% and 69% for predicting no change", "least_change_taken_as_resolved": "17%"}}, "failed": {"refractive index": "an error in a change of 76%, against a bar of 3.5% and 18% for predicting no change"}}, "atoms_in_the_cell": {"C": 59, "N": 18, "Si": 23}, "density_g_per_cm3": 2.581, "youngs_modulus_gpa": 245.74, "mean_coordination": 3.36, "mean_bond_length_angstrom": 1.648, "formation_energy_ev_per_atom": 0.031, "pressure_gpa": -1.605, "bulk_modulus_gpa": 159.531, "shear_modulus_gpa": 98.828, "hse06_gap_between_levels_at_gamma_ev": 0.622, "failures": ["It gave no response to a field. Its ε∞ was very uneven or far too large, as a level in the gap can make it, and is left out."], "structure_from_the_learned_potential": {"cubic_cell_side_angstrom": 10.111, "positions_angstrom": {"C": [[3.136, 8.263, 6.618], [9.899, 9.53, 4.58], [7.516, 3.703, 4.143], [0.968, 0.406, 2.896], [4.979, 4.137, 3.806], [0.762, 1.031, 7.629], [6.864, 9.171, 6.44], [4.848, 5.361, 4.692], [0.059, 1.653, 6.558], [8.464, 2.934, 4.826], [1.73, 4.56, 4.198], [5.724, 8.245, 6.943], [7.597, 8.227, 8.576], [7.809, 8.616, 5.189], [4.361, 9.17, 7.071], [3.231, 2.792, 2.366], [3.891, 1.176, 5.685], [9.854, 3.286, 4.785], [0.223, 4.844, 1.375], [9.672, 0.231, 2.481], [1.415, 7.022, 4.859], [7.762, 9.39, 7.655], [4.079, 3.249, 1.211], [1.987, 2.59, 5.499], [5.88, 6.169, 5.308], [2.757, 1.666, 6.279], [2.244, 1.302, 7.684], [0.586, 2.584, 5.667], [6.623, 9.242, 2.812], [5.817, 2.129, 4.682], [5.236, 7.167, 6.045], [3.44, 3.622, 9.961], [2.149, 5.827, 4.583], [6.117, 0.241, 5.997], [8.943, 9.872, 3.586], [2.549, 3.401, 4.548], [3.784, 3.013, 3.785], [7.695, 9.344, 3.849], [7.454, 8.388, 10.097], [3.588, 6.116, 4.836], [2.684, 7.627, 1.865], [4.443, 1.689, 4.381], [9.294, 8.715, 5.497], [0.351, 4.215, 3.876], [8.676, 0.305, 7.661], [1.109, 9.857, 4.199], [1.431, 5.535, 1.061], [7.214, 7.228, 0.624], [6.688, 1.38, 5.415], [6.174, 3.355, 4.207], [6.305, 7.554, 8.139], [8.847, 1.257, 6.562], [9.918, 0.424, 8.484], [5.799, 6.379, 8.556], [8.004, 1.828, 5.616], [1.945, 6.626, 1.542], [3.837, 6.965, 6.1], [9.82, 4.528, 2.626], [4.768, 0.173, 6.193]], "N": [[8.766, 6.264, 6.336], [0.466, 7.336, 7.802], [9.074, 0.349, 1.274], [8.884, 2.724, 10.062], [2.901, 6.288, 8.674], [4.296, 4.108, 7.331], [1.329, 1.688, 0.391], [6.986, 4.439, 1.454], [7.818, 6.449, 3.355], [6.598, 1.397, 0.917], [3.895, 8.769, 3.929], [8.604, 5.416, 9.121], [1.027, 4.006, 8.909], [2.72, 9.064, 9.385], [4.182, 0.102, 1.504], [4.618, 1.39, 9.082], [6.319, 3.723, 9.325], [5.172, 6.462, 2.246]], "Si": [[7.243, 2.906, 0.369], [3.923, 7.204, 3.189], [7.375, 9.952, 1.162], [8.051, 4.823, 2.84], [2.118, 7.738, 8.182], [6.931, 5.477, 9.722], [1.857, 1.719, 2.021], [2.048, 2.617, 9.186], [0.08, 7.247, 6.049], [3.581, 0.165, 8.42], [2.366, 8.672, 4.896], [4.249, 5.734, 7.678], [9.681, 4.245, 9.8], [9.816, 1.224, 10.095], [7.626, 6.689, 5.08], [8.925, 6.737, 8.059], [2.952, 9.147, 0.936], [5.264, 4.665, 2.025], [6.7, 7.329, 2.35], [4.892, 1.474, 0.652], [2.284, 5.026, 9.607], [4.79, 10.043, 3.214], [4.776, 3.282, 8.689]]}}, "structure_relaxed_by_dft": {"cubic_cell_side_angstrom": 10.111, "positions_angstrom": {"C": [[3.145, 8.279, 6.65], [9.972, 9.465, 4.485], [7.506, 3.719, 4.162], [1.086, 0.266, 2.705], [4.976, 4.154, 3.819], [0.773, 1.024, 7.607], [6.878, 9.181, 6.446], [4.85, 5.373, 4.693], [0.06, 1.639, 6.532], [8.464, 2.926, 4.813], [1.726, 4.552, 4.198], [5.73, 8.256, 6.938], [7.594, 8.214, 8.573], [7.847, 8.649, 5.191], [4.372, 9.173, 7.1], [3.207, 2.832, 2.382], [3.887, 1.171, 5.685], [9.851, 3.285, 4.768], [0.22, 4.854, 1.378], [9.723, 0.126, 2.368], [1.427, 6.979, 4.876], [7.74, 9.404, 7.672], [4.097, 3.252, 1.227], [1.99, 2.597, 5.508], [5.886, 6.192, 5.299], [2.757, 1.661, 6.28], [2.241, 1.297, 7.678], [0.583, 2.586, 5.656], [6.635, 9.245, 2.808], [5.817, 2.131, 4.673], [5.238, 7.192, 6.032], [3.465, 3.626, 9.97], [2.173, 5.815, 4.579], [6.12, 0.242, 6.001], [9.013, 9.782, 3.492], [2.555, 3.42, 4.577], [3.781, 3.035, 3.806], [7.739, 9.33, 3.816], [7.453, 8.367, 10.081], [3.594, 6.094, 4.881], [2.595, 7.677, 1.912], [4.442, 1.701, 4.384], [9.349, 8.748, 5.482], [0.34, 4.266, 3.9], [8.681, 0.289, 7.642], [1.174, 9.763, 4.08], [1.44, 5.535, 1.076], [7.189, 7.209, 0.629], [6.695, 1.387, 5.411], [6.171, 3.363, 4.214], [6.309, 7.526, 8.113], [8.859, 1.22, 6.531], [9.93, 0.398, 8.453], [5.794, 6.355, 8.527], [8.009, 1.817, 5.59], [1.905, 6.656, 1.555], [3.849, 6.978, 6.115], [9.809, 4.588, 2.637], [4.777, 0.182, 6.218]], "N": [[8.768, 6.292, 6.345], [0.472, 7.332, 7.824], [9.088, 0.319, 1.21], [8.881, 2.722, 10.069], [2.913, 6.295, 8.695], [4.281, 4.089, 7.332], [1.355, 1.669, 0.352], [6.982, 4.417, 1.474], [7.803, 6.473, 3.348], [6.595, 1.379, 0.935], [3.953, 8.722, 3.964], [8.596, 5.423, 9.123], [1.042, 4.012, 8.922], [2.647, 9.085, 9.455], [4.139, 0.093, 1.541], [4.603, 1.385, 9.117], [6.324, 3.718, 9.327], [5.128, 6.448, 2.221]], "Si": [[7.232, 2.894, 0.39], [3.889, 7.209, 3.149], [7.365, 9.923, 1.128], [8.04, 4.836, 2.855], [2.119, 7.77, 8.255], [6.918, 5.475, 9.717], [1.781, 1.874, 2.033], [2.074, 2.618, 9.177], [0.096, 7.265, 6.061], [3.556, 0.15, 8.477], [2.406, 8.665, 4.9], [4.237, 5.711, 7.704], [9.684, 4.252, 9.797], [9.839, 1.24, 10.05], [7.639, 6.713, 5.08], [8.94, 6.739, 8.065], [2.652, 9.329, 1.088], [5.252, 4.661, 2.006], [6.667, 7.331, 2.346], [4.869, 1.459, 0.704], [2.306, 5.029, 9.643], [4.792, 10.025, 3.21], [4.778, 3.256, 8.691]]}}, "run_times": ["melt and quenches on learned NEPs in LAMMPS, and an anneal on PET-MAD-S 1.6, 6 runs (100 atoms): 3,782 to 4,626 s each on 4 vCPUs (AMD EPYC).", "r²SCAN+rVV10 relaxation in VASP, 4 runs (100 atoms): 360 to 1,020 s each on 16 vCPUs (AMD EPYC).", "r²SCAN response to a field in VASP (100 atoms): 991 s on 16 vCPUs (Intel Xeon).", "r²SCAN+rVV10 force constants in VASP (100 atoms): 415 s on 16 vCPUs (AMD EPYC).", "r²SCAN+rVV10 elastic constants in VASP, 4 runs (100 atoms): 696 to 1,994 s each on 16 vCPUs (AMD EPYC, Intel Xeon).", "HSE06 levels in VASP, 2 runs (100 atoms): 71 to 91 s each on 16 vCPUs (AMD EPYC, Intel Xeon).", "r²SCAN optical spectrum in VASP, 2 runs (100 atoms): 241 to 463 s each on 16 vCPUs (AMD EPYC, Intel Xeon).", "r²SCAN response to a field in VASP, with no result: 44 s on 16 vCPUs (AMD EPYC)."]}